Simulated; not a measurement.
{"formula": "Sr3Pd3Al", "space_group": "C2/m", "property": "relaxed structure and formation energy", "method": {"name": "r²SCAN", "program": "dft", "known_error": "On alloys and other crystals with few anions or none in our tests, it missed measured formation enthalpies by 0.05 eV per atom and volumes by 1.5% on average. Its competing phases and elements may have used any of our builds. Put on one zero, their energies agreed within 0.13 meV per atom in nine of ten, but about one magnetic run in fifty ended in another state."}, "notes": ["A learned potential took the relaxation's first steps, and DFT finished it. No distortion of lower symmetry was looked for, except any that an order of spins or orbitals brings, so the crystal may be unstable against one.", "The hull is built from a list of measured and predicted phases of these elements, in the same method. Most of those were relaxed by a learned potential and then loosely by DFT, which in a few left the potential's cell as it was.", "In our tests the cohesive energies of 22 transition metals missed by 0.4 eV per atom on average, and a compound carries its elements' errors in proportion.", "The states at the Fermi level are averaged over about 0.1 eV.", "A label such as Sr1 counts that element's sites, in the structure's order.", "The formation energy is relative to fcc Sr (ferromagnetic in r²SCAN, unlike the real metal; the moments lower that metal by about 8 meV per Sr atom), fcc Pd (ferromagnetic in r²SCAN, unlike the real metal; the moments lower that metal by about 10 meV per Pd atom) and fcc Al.", "Our list of phases has no other structure of this formula, so none was compared."], "structure": {"cell": {"a": 11.706, "b": 4.388, "c": 15.114, "beta": 111.63}, "sites": [["Sr", "4i", 0.0166, 0, 0.3785], ["Sr", "4i", 0.1004, 0, 0.9237], ["Sr", "4i", 0.2417, 0, 0.23], ["Pd", "4i", 0.36, 0, 0.4594], ["Pd", "4i", 0.3926, 0, 0.9206], ["Pd", "4i", 0.4315, 0, 0.7497], ["Al", "4i", 0.2601, 0, 0.5842]], "relaxed_in": "r²SCAN", "before_relaxation": {"source": "a calculated one from the Alexandria database", "space_group": "C2/m", "cell": {"a": 11.697, "b": 4.441, "c": 15.157, "beta": 111.42}, "sites": [["Sr", "4i", 0.0178, 0, 0.3793], ["Sr", "4i", 0.1004, 0, 0.923], ["Sr", "4i", 0.2433, 0, 0.2306], ["Pd", "4i", 0.3609, 0, 0.4591], ["Pd", "4i", 0.3906, 0, 0.9207], ["Pd", "4i", 0.4337, 0, 0.7497], ["Al", "4i", 0.2606, 0, 0.5842]]}}, "values": {"formation_energy_eV_per_atom": -0.639, "energy_above_hull_meV_per_atom": 28, "cohesive_energy_eV_per_atom": 3.68, "band_gap_eV": 0.0, "states_at_fermi_level_per_eV_per_atom": 0.46, "unenhanced_sommerfeld_coefficient_mJ_per_K2_per_mol_of_atoms": 1.08, "density_g_per_cm3": 5.61, "volume_Å3_per_atom": 25.77, "magnetic_order": "none", "dimensions_of_bonding": 3, "is_polar": false, "nearest_neighbours_Å": {"Pd–Al": 2.56, "Pd–Pd": 2.76, "Sr–Pd": 3.08}, "neighbours": {"Sr1": "7 Pd at 3.13 to 3.75 Å, 4 Al (2 at 3.30, 1 at 3.35 and 1 at 3.49 Å) and 3 Sr (1 at 3.83 and 2 at 3.86 Å)", "Sr2": "7 Pd (2 at 3.20, 2 at 3.26 and 3 at 3.44 Å) and 6 Sr at 3.82 to 4.10 Å", "Sr3": "6 Pd (5 at 3.08 to 3.22 and 1 at 3.72 Å), 2 Al at 3.57 Å and 6 Sr at 3.82 to 4.10 Å", "Pd1": "3 Al at 2.56 Å, 1 Pd at 3.05 Å and 5 Sr (2 at 3.21, 1 at 3.22 and 2 at 3.37 Å)", "Pd2": "2 Pd at 2.76 and 2.78 Å (113° apart) and 7 Sr at 3.13 to 3.44 Å", "Pd3": "1 Al at 2.57 Å, 1 Pd at 2.78 Å and 7 Sr at 3.08 to 3.72 Å", "Al": "4 Pd (3 at 2.56 and 1 at 2.57 Å), 6 Sr at 3.30 to 3.57 Å and 2 Al at 3.30 Å"}, "lowest_mixture_of_other_formulas": [{"formula": "Sr2Pd2Al", "space_group": "C2/c", "share_of_atoms": 0.714, "formation_energy_eV_per_atom": -0.692, "structure_is_by_analogy": true}, {"formula": "SrPd", "space_group": "Cmcm", "share_of_atoms": 0.286, "formation_energy_eV_per_atom": -0.606, "structure_is_from": "the Materials Project"}], "energy_above_that_mixture_meV_per_atom": 28}, "notes_on_the_results": {"notes": ["The Sr₂Pd₂Al in the mixture lies 5 meV per atom below a measured form, which is in space group Fdd2 (COD 1561386).", "The relaxed crystal is itself among the listed phases, one from Alexandria.", "No lower state came from starting with parallel spins."]}, "run_times": {"relaxation_and_ground_state": ["The learned potential PET-MAD, first guess at the structure, which DFT may not use (14 atoms): 15 s on 4 vCPUs (AMD EPYC).", "r²SCAN single point, 2 runs (14 atoms): 18 s (108 k-points, light settings) and 20 s (30 k-points, spin-polarised) on 4 vCPUs (AMD EPYC).", "r²SCAN single point, 3 runs (14 atoms): from 12 s (108 k-points, spin-polarised, light settings) to 17 s (288 k-points) on 16 vCPUs (AMD EPYC), summing to 41 s.", "r²SCAN relaxation, 2 runs (14 atoms): 24 s (120 k-points, 5 steps) and 27 s (288 k-points, 4 steps) on 16 vCPUs (AMD EPYC).", "r²SCAN single point with band energies (14 atoms, 144 k-points, bands at 232 k-points): 33 s on 16 vCPUs (AMD EPYC).", "Together these used 37 vCPU-minutes."]}}